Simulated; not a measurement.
{"material": "amorphous Al₀.₇Ti₀.₃O₁.₆₅ on GaN", "family": "amorphous insulators on GaN and silicon carbide", "design": {"channel": "GaN", "host": "Al", "guest": "Ti", "share": 0.3, "nitrogen": 0}, "what": "one cell of amorphous Al₀.₇Ti₀.₃O₁.₆₅", "formula": "Al30Ti13O71", "method": "Quenched from the melt with the learned potential PET-MAD, which also gave the vibrations, and relaxed with its cell in r²SCAN (our DFT code). The gap with vibrations is from one snapshot, so its difference from the gap at rest is noisy. A gap is at Γ. It passes over one filled level for every 20 anions, and up to as many empty ones that are spread over fewer than ten atoms. The optical permittivity is from r²SCAN in VASP.", "check_against_measurements": {"summary": "Barriers for holes were compared with 18 photoemission values from three groups, mostly of simple oxides on GaN. A change of insulator within one group's values was 0.63 eV off, against 1.03 eV for predicting no change, but among the metal oxides alone it was hardly better than predicting no change. Barriers for electrons failed the same check (1.6 eV off, no better than no change), and oxynitrides, the interface's own dipole and the other properties are unchecked.", "properties": {"barrier for holes": {"bar": "missed, with an error in a change of 0.63 eV, where 0.5 was allowed and predicting no change gives 1.03", "least_change_taken_as_resolved": "0.65 eV"}}, "failed": {"barrier for electrons": "an error in a change of 1.63 eV, against a bar of 0.50 and 1.60 for predicting no change"}}, "known_limit": "Against 12 measured cases on GaN and SiC, ten of this method's conduction edges were within about 0.8 eV, as often high as low. MgO's was about 3 eV too low, and that of an oxide of Al and Ti 1.5 eV too high. So a change in the barrier for electrons between insulators was no better than predicting none.", "caveats": ["By our own rule, a cell is partly crystallised if its cations' strongest Bragg peak is over half a perfect crystal's. Glassy ones have 0.15 to 0.4 of it, and some lie between.", "The hybrid's gaps of these glasses can miss those of real films by about 2 eV either way. Silica's is 9.9 eV against a measured 8.9 (Afanas'ev and Stesmans, 2000), and MgO's barriers on GaN are 2.3 eV for holes and 0.1 for electrons, against a measured 1.2 and 2.8 (Supardan and colleagues, 2019)."], "quench_ps": 13.8, "partly_crystallised": false, "density_g_cm3": 2.877, "optical_permittivity_zz": 2.985, "gap_ev": {"r2scan": 3.533, "hse06": 4.935, "dielectric_dependent_pbe0": 6.636, "dielectric_dependent_pbe0_with_vibrations": 6.224}, "cations": {"Al": {"anions_around": 4.3, "median_bond_angstrom": 1.792}, "Ti": {"anions_around": 4.846, "median_bond_angstrom": 1.909}}, "largest_force_left_ev_angstrom": 0.046, "structure_from_learned_potential": {"lattice_angstrom": [[11.428, 0.0, 0.0], [0.0, 11.428, 0.0], [0.0, 0.0, 11.428]], "sites_fractional": [["O", 0.3947, 0.7801, 0.3085], ["O", 0.483, 0.6188, 0.4866], ["O", 0.5844, 0.9499, 0.4039], ["Al", 0.687, 0.2348, 0.1949], ["O", 0.3467, 0.2651, 0.6255], ["Ti", 0.247, 0.8886, 0.659], ["Al", 0.1193, 0.428, 0.6981], ["O", 0.9666, 0.441, 0.7058], ["Ti", 0.837, 0.1012, 0.3447], ["Ti", 0.6512, 0.6154, 0.459], ["O", 0.8422, 0.7174, 0.9758], ["O", 0.3599, 0.1889, 0.8233], ["O", 0.4603, 0.645, 0.102], ["O", 0.2646, 0.0439, 0.692], ["O", 0.2681, 0.7943, 0.0943], ["Ti", 0.9701, 0.8176, 0.924], ["Al", 0.7049, 0.4348, 0.7246], ["Ti", 0.5216, 0.7251, 0.2152], ["O", 0.4855, 0.9648, 0.8549], ["Al", 0.6818, 0.3392, 0.4676], ["O", 0.3875, 0.2754, 0.1929], ["Al", 0.9846, 0.2428, 0.1446], ["Al", 0.9684, 0.7787, 0.6323], ["Al", 0.3769, 0.2757, 0.4744], ["O", 0.044, 0.3534, 0.2405], ["O", 0.8453, 0.2072, 0.1942], ["O", 0.5571, 0.3716, 0.7057], ["O", 0.0786, 0.5041, 0.3883], ["Al", 0.8443, 0.0168, 0.6398], ["O", 0.7846, 0.0435, 0.4989], ["O", 0.517, 0.3631, 0.4817], ["O", 0.1177, 0.2837, 0.6603], ["Al", 0.2592, 0.7707, 0.9442], ["O", 0.0782, 0.1179, 0.1155], ["O", 0.7153, 0.2325, 0.3642], ["O", 0.5856, 0.8557, 0.166], ["Ti", 0.2875, 0.6005, 0.7348], ["O", 0.9802, 0.5242, 0.9493], ["Al", 0.4767, 0.0135, 0.4982], ["O", 0.3344, 0.6466, 0.8918], ["O", 0.9814, 0.6716, 0.5303], ["Al", 0.1708, 0.1675, 0.9965], ["O", 0.7509, 0.0106, 0.7605], ["O", 0.1084, 0.7411, 0.9604], ["O", 0.3592, 0.9056, 0.519], ["Ti", 0.1312, 0.4362, 0.9814], ["Al", 0.7202, 0.6364, 0.91], ["Al", 0.6194, 0.9755, 0.2542], ["Al", 0.2326, 0.1944, 0.7189], ["O", 0.279, 0.0536, 0.9997], ["O", 0.125, 0.1507, 0.8474], ["O", 0.1427, 0.8752, 0.2469], ["Al", 0.8889, 0.588, 0.0632], ["O", 0.5765, 0.1189, 0.2147], ["Al", 0.1103, 0.6118, 0.4923], ["Al", 0.1042, 0.347, 0.3863], ["O", 0.6307, 0.6237, 0.282], ["O", 0.1016, 0.8636, 0.6281], ["O", 0.2294, 0.6924, 0.4385], ["O", 0.7295, 0.4733, 0.4023], ["O", 0.9865, 0.0597, 0.3189], ["O", 0.6511, 0.5344, 0.6043], ["O", 0.4893, 0.4413, 0.9927], ["O", 0.8655, 0.5183, 0.2051], ["Al", 0.0444, 0.9869, 0.1966], ["Al", 0.7067, 0.8969, 0.5053], ["O", 0.7136, 0.3677, 0.8671], ["O", 0.6454, 0.3878, 0.1821], ["O", 0.4247, 0.141, 0.4136], ["O", 0.3979, 0.5141, 0.6919], ["O", 0.6035, 0.1653, 0.8155], ["Ti", 0.3676, 0.742, 0.473], ["O", 0.5784, 0.6617, 0.8812], ["Al", 0.5064, 0.4774, 0.5918], ["O", 0.183, 0.474, 0.829], ["Ti", 0.3581, 0.3773, 0.0816], ["O", 0.0347, 0.6345, 0.1573], ["O", 0.7733, 0.3317, 0.6069], ["Ti", 0.4858, 0.2302, 0.7256], ["O", 0.9743, 0.9483, 0.8438], ["O", 0.2653, 0.8724, 0.8296], ["O", 0.5963, 0.9011, 0.6168], ["Ti", 0.9383, 0.2891, 0.6171], ["O", 0.7711, 0.988, 0.2661], ["Al", 0.9328, 0.5622, 0.8015], ["O", 0.2345, 0.4867, 0.0929], ["O", 0.8505, 0.8695, 0.6039], ["Al", 0.7271, 0.2144, 0.8992], ["O", 0.7168, 0.7502, 0.4587], ["Al", 0.2976, 0.8771, 0.2244], ["O", 0.8707, 0.1731, 0.9047], ["O", 0.9712, 0.7112, 0.7759], ["O", 0.9951, 0.8808, 0.086], ["O", 0.1741, 0.543, 0.6171], ["O", 0.9824, 0.29, 0.4714], ["Al", 0.0127, 0.5112, 0.2512], ["Al", 0.6484, 0.3988, 0.0162], ["Al", 0.4688, 0.598, 0.9581], ["Al", 0.4276, 0.1383, 0.2554], ["O", 0.7338, 0.5364, 0.0307], ["Al", 0.7191, 0.4998, 0.2494], ["O", 0.6676, 0.2419, 0.0371], ["O", 0.9412, 0.1322, 0.6752], ["Ti", 0.3395, 0.0239, 0.8618], ["O", 0.5169, 0.1023, 0.6248], ["O", 0.247, 0.3192, 0.4119], ["O", 0.3179, 0.7315, 0.6477], ["Ti", 0.5974, 0.0006, 0.7417], ["Al", 0.9781, 0.1033, 0.8298], ["O", 0.0444, 0.3093, 0.0158], ["O", 0.3607, 0.0092, 0.2279], ["Al", 0.107, 0.7707, 0.1256], ["O", 0.2577, 0.3003, 0.9882], ["O", 0.7815, 0.564, 0.7876]]}, "structure_after_r2scan": {"lattice_angstrom": [[11.263, -0.036, -0.013], [-0.036, 11.479, 0.206], [-0.013, 0.206, 11.466]], "sites_fractional": [["O", 0.396, 0.7841, 0.3061], ["O", 0.4803, 0.6181, 0.4847], ["O", 0.5865, 0.9501, 0.4027], ["Al", 0.6859, 0.2381, 0.1995], ["O", 0.3475, 0.2643, 0.6281], ["Ti", 0.2482, 0.8892, 0.6534], ["Al", 0.1189, 0.4262, 0.7005], ["O", 0.9642, 0.4395, 0.7085], ["Ti", 0.8417, 0.1028, 0.3461], ["Ti", 0.6513, 0.6159, 0.4571], ["O", 0.8399, 0.72, 0.9702], ["O", 0.3603, 0.1833, 0.8272], ["O", 0.4648, 0.6512, 0.0978], ["O", 0.2635, 0.0436, 0.6933], ["O", 0.2685, 0.7963, 0.0936], ["Ti", 0.9695, 0.8202, 0.9192], ["Al", 0.7063, 0.4365, 0.7249], ["Ti", 0.5223, 0.7292, 0.2124], ["O", 0.4895, 0.9569, 0.8557], ["Al", 0.6824, 0.3378, 0.4684], ["O", 0.3897, 0.2768, 0.2009], ["Al", 0.9876, 0.2441, 0.1482], ["Al", 0.97, 0.7763, 0.6263], ["Al", 0.3797, 0.2718, 0.4769], ["O", 0.0466, 0.3529, 0.2431], ["O", 0.8456, 0.2085, 0.1969], ["O", 0.5562, 0.3723, 0.7094], ["O", 0.0782, 0.503, 0.3881], ["Al", 0.8498, 0.0121, 0.6416], ["O", 0.7887, 0.0448, 0.5012], ["O", 0.5176, 0.3627, 0.4847], ["O", 0.117, 0.2845, 0.6613], ["Al", 0.2598, 0.7681, 0.945], ["O", 0.0792, 0.1203, 0.1116], ["O", 0.7162, 0.2339, 0.3666], ["O", 0.588, 0.8619, 0.1652], ["Ti", 0.286, 0.6003, 0.7357], ["O", 0.9811, 0.5317, 0.9464], ["Al", 0.4861, 0.0095, 0.5062], ["O", 0.3299, 0.6432, 0.8936], ["O", 0.9778, 0.6707, 0.527], ["Al", 0.1811, 0.1538, 0.9956], ["O", 0.7555, 0.9975, 0.7627], ["O", 0.1066, 0.7436, 0.9609], ["O", 0.3598, 0.9061, 0.5182], ["Ti", 0.1257, 0.4358, 0.9823], ["Al", 0.7191, 0.6382, 0.9029], ["Al", 0.6239, 0.9765, 0.2549], ["Al", 0.2319, 0.1928, 0.721], ["O", 0.2791, 0.035, 0.9964], ["O", 0.1244, 0.1527, 0.8505], ["O", 0.1387, 0.8739, 0.2437], ["Al", 0.8885, 0.5892, 0.0601], ["O", 0.577, 0.1194, 0.2185], ["Al", 0.1074, 0.6101, 0.4901], ["Al", 0.1049, 0.3466, 0.3888], ["O", 0.6335, 0.6273, 0.2797], ["O", 0.1021, 0.8653, 0.6162], ["O", 0.2266, 0.694, 0.4351], ["O", 0.7291, 0.4734, 0.4028], ["O", 0.9932, 0.0642, 0.3163], ["O", 0.6511, 0.5347, 0.6031], ["O", 0.4873, 0.443, 0.994], ["O", 0.8647, 0.516, 0.2024], ["Al", 0.0408, 0.9874, 0.1935], ["Al", 0.7085, 0.8977, 0.5067], ["O", 0.7148, 0.369, 0.8687], ["O", 0.6439, 0.3901, 0.1834], ["O", 0.4282, 0.1386, 0.4197], ["O", 0.3962, 0.5146, 0.6919], ["O", 0.609, 0.1612, 0.8181], ["Ti", 0.3661, 0.7432, 0.4713], ["O", 0.5753, 0.6625, 0.8738], ["Al", 0.504, 0.4766, 0.5918], ["O", 0.1838, 0.4679, 0.8297], ["Ti", 0.3557, 0.3734, 0.0839], ["O", 0.0337, 0.6361, 0.1557], ["O", 0.7713, 0.3323, 0.6088], ["Ti", 0.4867, 0.2296, 0.7282], ["O", 0.9803, 0.9495, 0.8331], ["O", 0.2677, 0.8664, 0.8246], ["O", 0.5912, 0.9117, 0.6129], ["Ti", 0.9366, 0.29, 0.6181], ["O", 0.7778, 0.9881, 0.2702], ["Al", 0.9345, 0.564, 0.7981], ["O", 0.234, 0.4819, 0.0935], ["O", 0.849, 0.8665, 0.6033], ["Al", 0.7261, 0.2171, 0.9061], ["O", 0.7119, 0.7529, 0.4594], ["Al", 0.2959, 0.8803, 0.221], ["O", 0.867, 0.1651, 0.909], ["O", 0.9768, 0.7121, 0.7715], ["O", 0.9933, 0.8853, 0.0796], ["O", 0.1716, 0.5441, 0.6181], ["O", 0.9798, 0.289, 0.4725], ["Al", 0.0136, 0.5099, 0.2494], ["Al", 0.648, 0.4007, 0.0174], ["Al", 0.4681, 0.5985, 0.958], ["Al", 0.4271, 0.1374, 0.2627], ["O", 0.7331, 0.5372, 0.0252], ["Al", 0.7173, 0.5009, 0.2503], ["O", 0.665, 0.245, 0.0416], ["O", 0.9391, 0.1335, 0.6778], ["Ti", 0.3421, 0.0152, 0.8579], ["O", 0.5196, 0.1072, 0.6283], ["O", 0.2489, 0.3171, 0.4143], ["O", 0.3166, 0.7309, 0.6451], ["Ti", 0.6012, 0.0035, 0.7447], ["Al", 0.976, 0.1036, 0.8323], ["O", 0.0256, 0.3225, 0.0186], ["O", 0.3511, 0.0157, 0.2293], ["Al", 0.1046, 0.7741, 0.1235], ["O", 0.2531, 0.2927, 0.9964], ["O", 0.7813, 0.5669, 0.7837]]}, "run_times": ["r²SCAN and HSE06 on the channel's crystal in our DFT code (4 atoms): 11 s on 16 vCPUs (Intel Xeon).", "melt, quench and vibrations of the glass with PET-MAD, 6 runs (114 atoms): 2,612 to 3,048 s each on 4 vCPUs (AMD EPYC).", "r²SCAN relaxation of the glass in our DFT code, 6 runs (114 atoms): 104 to 600 s each on 16 vCPUs (AMD EPYC, Intel Xeon).", "levels of the glass in our DFT code, once with HSE06 and twice with dielectric-dependent PBE0, 6 runs (114 atoms): 201 to 953 s each on 16 vCPUs (AMD EPYC).", "melt and quench of the insulator on the channel with PET-MAD, 10 runs (299 atoms): 693 to 1,829 s each on 16 vCPUs (AMD EPYC, Intel Xeon).", "r²SCAN relaxation of the stack in our DFT code, 10 runs (389 atoms): 298 to 948 s each on 16 vCPUs (AMD EPYC, Intel Xeon)."]}